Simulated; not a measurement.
{"formula": "V6SnSb", "space_group": "Pm-3", "property": "Mössbauer parameters", "of": {"nucleus": "119Sn"}, "method": {"name": "r²SCAN", "program": "dft", "known_error": "In our tests its isomer shifts missed 27 measured ones by 0.12 mm/s on average, and its splittings were typically a quarter off, and too large for tin(II)."}, "notes": ["The parameters are for atoms at rest. Velocities are for the γ ray of 23.87 keV.", "The isomer shift is against CaSnO₃ or SnO₂, from the density at the nucleus by a straight line that is fitted to the measured shifts of 27 sites. How well it ranks similar crystals hasn't been tested.", "The values leave out spin–orbit coupling."], "values": {"sites": {"Sn": {"isomer_shift_mm_per_s": 1.41, "quadrupole_splitting_mm_per_s": 0}}}, "structure": {"cell": {"a": 4.92}, "sites": [["V", "6f", 0.2534, 0, 0.5], ["Sn", "1a", 0, 0, 0], ["Sb", "1b", 0.5, 0.5, 0.5]], "relaxed_in": "r²SCAN", "starting_structure": "a calculated one from the Open Quantum Materials Database"}, "ground_state": {"method": "r²SCAN", "program": "dft", "energy_above_hull_meV_per_atom": 16, "magnetic_order": "none"}, "notes_on_the_results": {"notes": ["By Löwdin's projections, Sn's valence shell holds 1.31 s and 3.40 p electrons. These counts move charge from anions to cations, so they compare only between sites with like neighbours, and to about 0.03 electron. In a few test crystals an s electron was worth about +3.6 mm/s of shift, and a p electron −0.4."]}, "run_times": {"this_property": ["r²SCAN single point with electric field gradients (8 atoms, 3,456 k-points): 9 s on 16 vCPUs (AMD EPYC).", "r²SCAN single point with electric field gradients (8 atoms, 1,458 k-points): 15 s on 4 vCPUs (AMD EPYC).", "r²SCAN single point (8 atoms, 864 k-points): 15 s on 4 vCPUs (AMD EPYC).", "Together these used 4.4 vCPU-minutes."]}}